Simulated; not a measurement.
{"formula": "In7GeIrO8", "space_group": "F-43m", "property": "point defect", "of": {"defect": "O vacancy", "site": ["O", "16e", 0.6011, 0.6011, 0.6011]}, "method": {"name": "r²SCAN supercell at one k-point, searched from several starting structures in PBEsol, corrected for its size, and set against HSE06's band edges", "program": "VASP 6.6.1, with our DFT code for the band edges and the permittivity, and pydefect 0.10.1 for the correction", "known_error": "Seven anion vacancies' levels were 0.6 eV from measured ones on average; formation energies were 0.5 eV off for Schottky and Frenkel pairs, nearly all in halides, and a like calculation of neutral oxygen vacancies was 0.8 eV off."}, "notes": ["Only the nearest neighbours are listed, so longer bonds may be left out.", "The remaining notes are on the crystal's structure and ground state.", "The gap of an oxide of Zn, Cd, In or tetravalent Sn in r²SCAN is often half the real one."], "caution": "Some of these results are doubtful; see the notes after them.", "values": {"host_band_gap_eV": 1.38, "stable_charges": [2, 0], "transition_levels": [{"charges": "+2/0", "above_valence_band_eV": 1.2, "below_conduction_band_eV": 0.19}], "formation_energy_with_fermi_level_at_valence_band_top_eV": {"+2": -1.72, "0": 0.67}, "formation_energy_with_fermi_level_in_mid_gap_eV": -0.34, "growth_for_these_energies": {"favours_the_defect": "most", "chemical_potentials_from_elements_at_0_K_eV": {"O": -3.12}, "in_equilibrium_with": ["elemental Ge", "elemental In", "solid IrIn₃ from the Materials Project"]}, "opposite_growth": {"chemical_potentials_from_elements_at_0_K_eV": {"O": -2.79}, "in_equilibrium_with": ["elemental Ir", "solid Ir₄Ge₅ from the Materials Project", "solid In₂O₃ from the Materials Project"], "adds_to_formation_energy_eV": 0.33}}, "structure": {"cell": {"a": 10.162}, "sites": [["In", "4a", 0, 0, 0], ["In", "24g", 0.5007, 0.25, 0.25], ["Ge", "4b", 0.5, 0.5, 0.5], ["Ir", "4c", 0.25, 0.25, 0.25], ["O", "16e", 0.6011, 0.6011, 0.6011], ["O", "16e", 0.8796, 0.8796, 0.8796]], "relaxed_in": "r²SCAN", "starting_structure": "a calculated one from the Materials Project"}, "ground_state": {"method": "r²SCAN", "program": "our DFT code", "energy_above_hull_meV_per_atom": 0, "magnetic_order": "none"}, "notes_on_the_results": {"notes": ["Charges from +2 to −2 were calculated, in a supercell of 68 atoms whose images lie 10.2 Å apart. There, at one mean-value k-point, away from Γ, VASP relaxed ten defect structures with PBEsol, and then, with r²SCAN, the best at each charge that the defect held. A relaxation stops, often at its first step in the second functional, once it is predicted to gain under 4 meV more in the first or 8 meV in the second, and that gain is counted. One that runs out of steps may have up to 50 meV left. The size correction (after Kumagai and Oba) uses a static permittivity of 16.5. Of two sites it is on the one that is lowest at a charge of 0, by 0.21 eV in PBEsol. Its other charges were started only there, and on another site its levels may differ.", "Aligned by the mean electrostatic potential, HSE06's valence-band top lies 0.33 eV below r²SCAN's, and its conduction-band bottom 0.27 eV above r²SCAN's, whose gap is 0.78 eV with the supercell's settings. These values leave out spin–orbit coupling, which narrows the ground state's gap by 0.10 eV. Unless it is said below, a deep level stays put while those edges move, so its depth changes by that edge's shift.", "The level (+2/0) takes more than one electron at once (negative U), and there the charge +1 lies 0.16 eV higher by a hydrogen-like estimate.", "At a charge of 0, its nearest Ge (at first 1.78 Å away) moves about 0.25 Å inwards. At a charge of +2, one Ge atom nearby moves 1.4 Å away from the site, and then has 3 O at 1.83 Å.", "O₂ is taken as no richer than at 1000 K and 1 bar, and all else is at 0 K. With the Fermi level less than 0.86 eV above the valence-band top its energy is below zero, so it would form until it had pushed the Fermi level back."]}, "run_times": {"this_property": ["Our DFT code, HSE06 single point (17 atoms, 4×4×4 k-mesh): 34 s on 16 vCPUs (AMD EPYC).", "Our DFT code, r²SCAN single point with band energies (17 atoms, 4×4×4 k-mesh, bands at 4 k-points): 11 s on 4 vCPUs (AMD EPYC).", "Our DFT code, r²SCAN DFPT Γ-point phonons, permittivity and Born charges with their ground state (17 atoms, 5×5×5 k-mesh, further k-points of its own for the field's response): 2.2 min on 16 vCPUs (AMD EPYC).", "pydefect, finite-size charge corrections, 9 runs: 2 to 3 s each on 4 vCPUs (AMD EPYC), summing to 23 s.", "Its runs, timed or not, include those on the perfect crystal, and any on an element, but not those behind its hull of competing phases."]}}